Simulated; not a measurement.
{"step": "Sc(MeCp)3* → Sc(cyclo[C(CH2)CHCHCHCH])(MeCp)2* + H*", "covered_by": "CH3*, 14 in the cell, or 6.9 a nm²", "abbreviations": {"MeCp": "methylcyclopentadienyl, C6H7"}, "face": "Al₃Sc(111)", "about": "Part of a network of reactions for the thermal atomic layer deposition of Al3Sc on itself. The slab was cut from the crystal at rev-vdW-DF2's lattice (a = 4.094 Å), and is 7.3 Å thick, with its lowest 50% of atoms held and Al and Sc outermost. In rev-vdW-DF2 it had the lowest surface energy of 9 endings of 5 low-index faces that aren't polar, each in its smallest cell, at chemical potentials midway between those of the film's equilibria with its two neighbouring solids. In rev-vdW-DF2's tests of this slab with Cl, CO and an adatom, a finer k-mesh than the energies' moved an energy of adsorption by up to 0.03 eV (2.3%), a wider cell (where the site was the same) by 0.04 eV (2.8%), and more held layers by 0.11 eV (7.6%), where the percentages are of those energies' mean size.", "method": "Plane-wave PAW DFT in our DFT code. rev-vdW-DF2 made the structures and vibrations, from starts that learned potentials proposed, and r²SCAN+rVV10, optB88-vdW and RPBE are single points on those structures. optB88-vdW is close kin to rev-vdW-DF2, so their agreement shows little. RPBE has no dispersion, so it binds large fragments too weakly, to the slab and to each other. A star marks what is adsorbed. Energies are electronic, with no zero-point energy unless they say so. PET-MAD ran with D3 dispersion. The slab is Al84Sc28, with its lowest 56 atoms held, in a cell of 2.03 nm² by 30 Å, with a dipole correction. Its k-mesh is 2×2 shifted for structures and 2×2 shifted for energies, which are extrapolated from a Gaussian smearing of 0.2 eV. Each energy had a search for lower electronic states. rev-vdW-DF2's also tested for a magnet, and the other methods have spin only where it found one. In a bond or a structure the slab's atoms are marked (s) and the layer's (l), and z is from the slab's highest atom under the layer alone. Atoms count as bonded within 1.22 times the sum of their covalent radii plus 0.1 Å, and hollows of different stacking aren't told apart. Wavenumbers are with the slab held still, so by the reduced mass the stretch of a bond to one of its atoms is too low, by up to about half where that atom is much the lighter. The layer is held still too, so the stretch of a heavy atom's bond to one of its light atoms can be several times too low. The layer's copies are spectators, and whatever the equation names is added to them. Every structure has that same count, which stay whole on the slab but are arranged anew, and its energy is taken against the layer alone, as its own search arranged it, which needn't be the lowest way. What is added can squeeze the spectators into the rest of a small cell, which can cost more than on a wide face at this coverage. Only a metal atom that is added, bare or in a complex, may bond to spectators, and not if one of its ligands is their like. Any other bond to one counts as another species, and so as another step. Whether such a layer would form, or last at a process's temperature, isn't tested here. Each reactant and product is at its lowest found, in a cell of its own with the whole layer. But Sc(MeCp)3* was sought by landing the free molecule, so a lower form may lie behind a barrier. A path may pass through such a form, and the values still count from the given one.", "the_layer_alone_in_rev-vdW-DF2": {"copies_by_their_bonds": {"C to 1 Al and 1 Sc": 14}}, "search": "The learned potential PET-MAD began 18 scans and 40 guesses with the bonds half made, tried tops in 64 further arrangements of the spectators, and refined the lowest. DFT tried 3 of its lowest paths, and a lower one may exist. Moves between sites, of the spectators too, are taken to be faster than the step.", "known_errors": ["Against 15 barriers of small molecules on Ru, Rh, Ir and NiAl, derived from measurements (three are those of functionals that match molecular beams, one of them RPBE), the mean absolute error was 0.41 eV (46% of the mean size) in rev-vdW-DF2, 0.50 (55%) in r²SCAN+rVV10, 0.35 (39%) in optB88-vdW and 0.16 (18%) in RPBE. On average rev-vdW-DF2 put the 7 from the gas 0.56 eV (77%) too low, the 5 splittings on the surface 0.29 eV (31%) too low and the 3 recombinations 0.28 eV (22%) too high. In rev-vdW-DF2, 29 differences between them of over 0.2 eV (0.87 on average) were 58% off, and 86% had the right sign. So rev-vdW-DF2 missed our pass mark (0.2 eV and 25%, with differences under 50% off and 85% right in sign). RPBE met it. Trends between faces are barely tested. No measured case had a halogen, a precursor or a large ligand, or was on Mo or a silicide.", "In all 26 whole reactions that were checked against tabulated enthalpies (of metal halides, carbonyls and RuO₄), all four methods put the way from the gaseous precursor to the film too far uphill, by a mean 1.6 to 1.9 eV a molecule (47% to 57% of the mean size). Their spread doesn't show this error, and how it's shared among the steps is unknown.", "That check is of clean faces. Among spectators only two values were checked, water's binding among O on Ru and CO's barrier to burning among O on Rh (with 0.44 of a layer, against the measured 0.5), and the mean absolute error was 0.18 eV (20% of the mean size) in rev-vdW-DF2, 0.33 (37%) in r²SCAN+rVV10, 0.18 (21%) in optB88-vdW and 0.27 (30%) in RPBE. These are too few for a pass.", "A lower arrangement may exist. A fragment that is no step's reactant has seldom had such a start.", "Of 161 random states and tops on covered faces, a search twice as long from another seed found one lower by over 0.1 eV for 29 (18%), by 1.12 eV at most, and only a higher one for 25. It found one for 1 of the 2 that had none.", "In 14 random cases with no spin in the narrower cells, VASP's r²SCAN+rVV10 gave the saddles' heights over their two ends within 0.008 eV of this program's on average (1.0% of their mean size), and 0.04 eV at worst."], "outcome": "The top is a saddle that was converged on DFT's forces, with a negative curvature along its mode. DFT relaxations from its two sides gave the structures before and after it. Those could stop at 0.05 eV/Å, so either may be a shelf and no true minimum.", "top_above_the_reactants_eV": {"covered": {"rev-vdW-DF2": 1.38, "r²SCAN+rVV10": 1.47, "optB88-vdW": 1.37, "RPBE": 2.51, "range": "1.14 eV, 68% of their mean size (0.10 eV without RPBE)"}, "clean": {"rev-vdW-DF2": 1.21, "r²SCAN+rVV10": 1.26, "optB88-vdW": 1.23, "RPBE": 1.27}}, "top_above_the_free_molecule_eV": {"covered": {"rev-vdW-DF2": 0.8, "r²SCAN+rVV10": 0.84, "optB88-vdW": 0.56, "RPBE": 2.9, "range": "2.34 eV, 184% of their mean size (0.28 eV without RPBE)", "signs": "agree"}, "clean": {"rev-vdW-DF2": -0.42, "r²SCAN+rVV10": -0.38, "optB88-vdW": -0.48, "RPBE": 1.13}}, "rise_of_the_top_from_the_clean_face_eV": {"rev-vdW-DF2": 1.22, "r²SCAN+rVV10": 1.22, "optB88-vdW": 1.03, "RPBE": 1.77, "range": "0.74 eV, 56% of their mean size (0.19 eV without RPBE)", "signs": "agree"}, "rates": {"about": "By transition-state theory, at kT/h over the highest in free energy of the top and the two sides, with no tunnelling, diffusion or count of equivalent paths. Where two fragments meet, a constant is per site, and is to be multiplied by both coverages. The adsorbate's atoms vibrate harmonically on a rigid slab, with imaginary modes and those under 50 cm⁻¹ raised to that, which understates the entropy of what is loosely bound. They leave out the layer's own vibrations and the entropy of its arrangements. The products apart have no energy here, so no rise to them is counted.", "°C": [200, 300, 400], "forward": {"rev-vdW-DF2_zero_point_change_to_the_top_eV": -0.2, "rev-vdW-DF2_prefactor_over_the_top_at_300_°C_per_s": "3.9e+11", "log10_rate_constant_per_s": {"rev-vdW-DF2": [-1.0, 1.2, 2.8], "r²SCAN+rVV10": [-1.9, 0.5, 2.2], "optB88-vdW": [-0.9, 1.3, 2.9], "RPBE": [-13.0, -8.7, -5.6], "range": [12.1, 10.0, 8.5], "range_without_RPBE": [1.0, 0.8, 0.7]}}, "from_the_gas": {"about": "Of an ideal gas that is trapped at every collision, and then either leaves or takes this step, on 15 sites a nm². It assumes a free way to where the path begins, which may be a ready hole in the layer, so the real chance may be orders of magnitude lower.", "collisions_per_site_and_s_at_10_Pa": [4800.0, 4400.0, 4000.0], "log10_chance_per_collision_if_the_way_in_is_free": {"rev-vdW-DF2": [-14.3, -13.0, -12.0], "r²SCAN+rVV10": [-14.8, -13.3, -12.3], "optB88-vdW": [-11.8, -10.9, -10.2], "RPBE": [-36.8, -31.5, -27.7], "range": [25.0, 20.6, 17.5], "range_without_RPBE": [3.0, 2.4, 2.1]}}}, "in_rev-vdW-DF2": {"apart": {"Sc(MeCp)3*": "it lies clear of the slab"}, "along_the_path": {"before": {"eV_against_the_top_on_the_structures_mesh": -0.87, "parting_C15–H18_Å": 1.1, "bonded": "C to 1 Sc (×5)"}, "top": {"eV_against_the_top_on_the_structures_mesh": 0.0, "parting_C15–H18_Å": 1.65, "bonded": "H to 1 Al; C to 1 Sc (×5)"}, "after": {"eV_against_the_top_on_the_structures_mesh": -0.95, "parting_C15–H18_Å": 3.1, "bonded": "H to 1 Al and 1 Sc; C to 1 Sc (×5)"}}, "at_the_top": {"bonds_to_the_slab_Å": {"H18–Al(s)": [1.85], "C19–Sc(s)": [2.64], "C20–Sc(s)": [2.59], "C22–Sc(s)": [2.49], "C24–Sc(s)": [2.46], "C26–Sc(s)": [2.5]}, "own_bonds_Å": {"Sc1–C6": 2.48, "C2–C6": 1.5, "Sc1–C7": 2.49, "C6–C7": 1.42, "Sc1–C9": 2.48, "C7–C9": 1.42, "Sc1–C11": 2.47, "C9–C11": 1.42, "Sc1–C13": 2.46, "C6–C13": 1.42, "C11–C13": 1.42, "Sc1–C15": 2.59, "Sc1–C19": 2.54, "C15–C19": 1.45, "Sc1–C20": 2.67, "C19–C20": 1.45, "C20–C22": 1.43, "C22–C24": 1.41, "C19–C26": 1.44, "C24–C26": 1.42, "Sc1–C32": 2.52, "C28–C32": 1.5, "Sc1–C33": 2.46, "C32–C33": 1.42, "Sc1–C35": 2.46, "C33–C35": 1.42, "Sc1–C37": 2.51, "C35–C37": 1.42, "Sc1–C39": 2.54, "C32–C39": 1.42, "C37–C39": 1.42}, "bader_charge_e": -0.81, "bader_charges_e": {"Sc1": 1.65, "C2": 0.04, "C6": -0.13, "C7": -0.13, "C9": -0.16, "C11": -0.14, "C13": -0.16, "C15": -0.24, "C19": -0.17, "C20": -0.28, "C22": -0.17, "C24": -0.16, "C26": -0.16, "C28": 0.03, "C32": -0.12, "C33": -0.15, "C35": -0.15, "C37": -0.15, "C39": -0.15}, "work_function_eV": {"the_layer_alone": 3.52, "with_it": 3.14}, "wavenumbers_cm-1": "1090i 27 34 46 54 66 68 85 91 92 102 108 121 144 161 164 193 222 241 244 274 288 310 325 329 334 356 357 387 419 509 586 602 605 609 612 619 625 625 637 706 712 735 766 769 770 775 778 823 831 834 839 842 843 869 873 896 912 927 929 964 965 967 1012 1014 1020 1026 1029 1040 1044 1046 1050 1059 1064 1074 1215 1223 1227 1229 1232 1238 1305 1353 1353 1366 1369 1370 1382 1385 1386 1399 1403 1406 1430 1434 1451 1454 1455 1483 1484 2930 2933 2979 2981 3006 3008 3052 3112 3118 3121 3127 3132 3136 3138 3143 3147 3148 3150 3151 3156", "to_the_nearest_spectators_Å": ["H27–H(l) 2.00", "H40–H(l) 2.11", "H40–H(l) 2.18"], "structure_Å": "Sc1 0.00 0.00 5.59; C2 -2.14 -1.51 7.93; H3 -2.23 -0.63 8.57; H4 -2.34 -2.39 8.56; H5 -2.93 -1.48 7.16; C6 -0.77 -1.61 7.31; C7 0.43 -1.06 7.80; H8 0.52 -0.43 8.68; C9 1.50 -1.44 6.94; H10 2.54 -1.16 7.05; C11 0.95 -2.26 5.92; H12 1.51 -2.72 5.11; C13 -0.45 -2.36 6.14; H14 -1.15 -2.90 5.52; C15 1.19 -0.21 3.29; H16 2.06 -0.80 3.58; H17 1.26 0.87 3.42; H18 1.74 -0.04 1.75; C19 -0.11 -0.84 3.20; C20 -1.40 -0.19 3.33; H21 -1.56 0.89 3.31; C22 -2.43 -1.18 3.28; H23 -3.50 -0.99 3.37; C24 -1.81 -2.44 3.12; H25 -2.31 -3.40 3.08; C26 -0.40 -2.24 3.03; H27 0.33 -3.03 2.99; C28 -2.85 2.11 5.83; H29 -3.15 1.97 4.78; H30 -3.26 3.08 6.15; H31 -3.34 1.34 6.44; C32 -1.36 2.08 6.00; C33 -0.65 1.75 7.19; H34 -1.10 1.45 8.13; C35 0.75 1.91 6.94; H36 1.55 1.74 7.66; C37 0.90 2.34 5.60; H38 1.85 2.56 5.10; C39 -0.39 2.44 5.03; H40 -0.61 2.78 4.02; Al(s) 1.20 -0.29 0.00; Sc(s) -1.47 -1.28 0.98; H(l) 2.19 -2.71 2.32; H(l) 0.24 2.33 2.14; H(l) -1.83 2.86 2.22"}}, "notes": ["Sc(MeCp)3* is bound differently on the clean face (C to 1 Sc (×5)), so the two faces' values are of unlike states.", "The two faces' tops are bound in unlike ways, so their difference includes a change of path.", "In RPBE the reactant lies above the free molecule at this structure, so barriers and rates from that state mean little there."], "notes_on_the_results": {"doubts": ["The top, with the layer, moves an atom of the slab by about 1.08 Å, so it doesn't simply lie on the face as that was cut."]}, "run_times": ["a search for a fragment's layers with the learned potential PET-MAD (224 atoms): 5,656 s on 16 vCPUs (AMD EPYC).", "anneals by molecular dynamics, and relaxations with a learned potential, and not DFT (168 atoms): 98 s on one shared H100.", "relaxations with a learned potential, and not DFT (168 atoms): 2 s on one shared H100.", "rev-vdW-DF2 relaxation of a slab in our DFT code, 5 runs (168 atoms): 112 to 1,435 s each on 16 vCPUs (AMD EPYC, Intel Xeon).", "rev-vdW-DF2 single point on a slab in our DFT code, with a search for lower electronic states, 4 runs (168 to 208 atoms): 53 to 630 s each on 16 vCPUs (AMD EPYC, Intel Xeon).", "a search for a fragment's poses with the learned potential PET-MAD (152 atoms): 3,182 s on 16 vCPUs (AMD EPYC).", "a search for a step's saddles with the learned potential PET-MAD, 2 runs (152 to 208 atoms): 1,801 to 4,052 s each on 16 vCPUs (AMD EPYC, Intel Xeon).", "a search for a fragment's poses among spectators with the learned potential PET-MAD (208 atoms): 1,564 s on 16 vCPUs (AMD EPYC).", "rev-vdW-DF2 search for a saddle and its ends in our DFT code, with the learned potential PET-MAD choosing the steps (208 atoms): 2,169 s on 16 vCPUs (AMD EPYC).", "r²SCAN+rVV10 single point on a slab in our DFT code, with a search for lower electronic states, 2 runs (168 to 208 atoms): 235 to 276 s each on 16 vCPUs (Intel Xeon).", "optB88-vdW single point on a slab in our DFT code, with a search for lower electronic states, 2 runs (168 to 208 atoms): 75 to 77 s each on 16 vCPUs (AMD EPYC, Intel Xeon).", "RPBE single point on a slab in our DFT code, with a search for lower electronic states, 2 runs (168 to 208 atoms): 68 to 177 s each on 16 vCPUs (AMD EPYC, Intel Xeon).", "rev-vdW-DF2 force constants of an adsorbate by finite differences in our DFT code, 7 runs (208 atoms): 1,117 to 3,396 s each on 16 vCPUs (AMD EPYC, Intel Xeon)."]}